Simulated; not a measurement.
{"formula": "Mg5CdS6", "space_group": "C2/m", "property": "point defect", "of": {"defect": "Gd on Cd's site"}, "method": {"name": "HSE06 supercell at one k-point, with the atoms held where r²SCAN left them after a search in PBEsol, and corrected for its size, with the 4f electrons of Gd held in the core, as many as Gd³⁺ has", "program": "VASP 6.6.1, with our DFT code for the band gap and the permittivities, and pydefect 0.10.1 for the correction", "known_error": "This sort of defect wasn't checked systematically, but donors' levels deeper than 0.1 eV were 0.3 eV from measured ones on average, and anion vacancies' 0.5 eV; any level at which the 4f shell of Gd gains or loses an electron is missing, and so is any charge that needs one."}, "notes": ["Charges from +1 to −1 were calculated, in a supercell of 48 atoms whose images lie 9.8 Å apart. There, at one mean-value k-point, away from Γ, VASP relaxed ten defect structures with PBEsol, and then, with r²SCAN, the best at each charge that the defect held. A relaxation stops, often at its first step in the second functional, once it is predicted to gain under 4 meV more in the first or 8 meV in the second, and that gain is counted. One that runs out of steps may have up to 50 meV left. The size correction (after Kumagai and Oba) uses a static permittivity of 16.6 to 16.9 by axis.", "Only the nearest neighbours are listed, so longer bonds may be left out.", "The remaining notes are on the crystal's structure and ground state.", "The gap in r²SCAN is typically 20 to 30% too narrow, by our tests."], "caution": "Some of these results are doubtful; see the notes after them.", "structure": {"cell": {"a": 6.436, "b": 11.143, "c": 6.434, "beta": 109.52}, "sites": [["Mg", "2a", 0, 0, 0], ["Mg", "4g", 0, 0.3349, 0], ["Mg", "4h", 0, 0.1674, 0.5], ["Cd", "2d", 0, 0.5, 0.5], ["S", "4i", 0.244, 0, 0.7561], ["S", "8j", 0.2448, 0.1704, 0.2466]], "relaxed_in": "r²SCAN", "starting_structure": "a calculated one from the Alexandria database"}, "values": {"host_band_gap_eV": 3.06, "stable_charges": [1, 0], "further_charges_may_be_stable": true, "transition_levels": [{"charges": "+1/0", "above_valence_band_eV": 3.05, "below_conduction_band_eV": 0.02, "kind": "shallow donor"}]}, "ground_state": {"method": "r²SCAN", "program": "our DFT code", "energy_above_hull_meV_per_atom": 26, "magnetic_order": "none"}, "notes_on_the_results": {"notes": ["VASP then ran HSE06 on two of the defect's structures and on the perfect cell, with the atoms held. Those are the states that were stable in r²SCAN or might become so, and the hybrid hasn't tested any other charge. The valence-band top is the perfect cell's highest level, moved by r²SCAN's step from its k-point to the true top, and the gap of 3.1 eV is HSE06's by our DFT code.", "As the Fermi level rises through the gap, the defect's charge goes from +1 to 0. (+1/0) is shallow: no deeper state of its electron was found, and a hydrogen-like model with a calculated band mass of 0.37 free-electron masses binds it by roughly 0.018 eV. No negative state was found to be stable in the gap.", "Counting from the valence-band top, the study from r²SCAN's energies, in the same gap, has (+1/0) shallow, about 0.018 eV from the conduction-band bottom by a hydrogen-like model.", "At a charge of +1, it has 6 S at 2.71 Å, where Cd had 6 S at 2.68 Å.", "In HSE06 some of the charge is in a band at a charge of 0, so that state is left out.", "The 4f electrons of Gd are held in the core, so any band edge, level or trapping that they would bring is left out. At a charge of −1 the extra electrons spread widely from each of the search's usual starting structures that settled in PBEsol, whose conduction band lies too low. So four distorted starting structures were relaxed again at a k-point where that band lies 0.33 eV higher. None gave a settled structure with those electrons localised in the gap. A DX centre isn't ruled out.", "These further numbers aren't settled. A state at a charge of 0 isn't counted, since some of the charge is in a band. If it is counted, then by HSE06's own states, at +1 and 0, (+1/0) lies 0.30 eV inside the conduction band. The energy of so spread an electron depends on the cell. At its one k-point, the perfect crystal's lowest empty level lies 0.59 eV above the conduction-band bottom, and the electron gains up to 0.15 eV by exchange with itself.", "A shallow level's depth isn't the hybrid's own, since the model takes its mass and permittivity from the study in r²SCAN. HSE06 often makes so wide a gap too narrow, by a few tenths of an eV or, in the widest, by over 2 eV, so levels may lie further from one edge or both than is given, and one just inside the true gap may be missed."]}, "run_times": {"this_property": ["Our DFT code, r²SCAN single point (12 atoms, 36 k-points): 10 s on 4 vCPUs (AMD EPYC).", "Our DFT code, HSE06 single point with band energies (12 atoms, 36 k-points, bands at 3 k-points): 44 s on 16 vCPUs (AMD EPYC).", "Our DFT code, r²SCAN single point with band energies (12 atoms, 100 k-points, bands at 4 k-points): 17 s on 4 vCPUs (AMD EPYC).", "Our DFT code, r²SCAN DFPT Γ-point phonons, permittivity and Born charges with their ground state (12 atoms, 80 k-points, further k-points of its own for the field's response): 46 s on 16 vCPUs (AMD EPYC).", "pydefect, finite-size charge corrections, 11 runs: 2 to 3 s each on 4 vCPUs (AMD EPYC), summing to 29 s.", "Its runs, timed or not, include those on the perfect crystal, and the semilocal search for the defect's structures."]}}